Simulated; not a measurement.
{"formula": "W2NiRh", "space_group": "Pmm2", "property": "plasma frequency and Fermi velocity", "method": {"name": "r²SCAN", "program": "The DFT code and BoltzTraP2 26.3.1", "known_error": "In our tests on 28 metals, its plasma frequencies missed the measured ones by 13% in the median and were mostly too high, most of all in the magnets Fe and FeSn, at 1.7 and 2.6 times the measured."}, "notes": ["BoltzTraP2 interpolated the bands from 564 irreducible k-points. The sums over the Fermi surface are at 300 K, without spin–orbit coupling. The plasma frequency is Drude's, unscreened. All electrons are taken to have one mean free path λ, which isn't calculated. Correlations that make electrons heavier are left out."], "structure": {"cell": {"a": 2.702, "b": 4.336, "c": 4.749}, "sites": [["W", "1a", 0, 0, 0], ["W", "1b", 0, 0.5, 0.3455], ["Ni", "1c", 0.5, 0, 0.4942], ["Rh", "1d", 0.5, 0.5, 0.8273]], "relaxed_in": "r²SCAN", "starting_structure": "a calculated one from the Alexandria database"}, "values": {"plasma_frequency_eV": 5.52, "rms_fermi_velocity_1e5_m_per_s": 5.05, "resistivity_times_mean_free_path_1e-16_ohm_m2": 8.59, "lowest_plasma_frequency_eV": 4.24, "highest_plasma_frequency_eV": 6.91, "resistivity_times_mean_free_path_along_best_axis_1e-16_ohm_m2": 6.04, "resistivity_times_mean_free_path_along_worst_axis_1e-16_ohm_m2": 12.2}, "ground_state": {"method": "r²SCAN", "program": "dft", "energy_above_hull_meV_per_atom": 107, "magnetic_order": "none"}, "notes_on_the_results": {"notes": ["The plasma frequency is 6.91 eV along a, 5.06 along b and 4.24 along c, with a root mean square of 5.52. On their own k-mesh, these sums have 0.64 states per eV and atom at the Fermi level.", "The resistivity times λ is 6.04 × 10⁻¹⁶ Ω m² along a, 9.88 along b and 12.2 along c, with a harmonic mean of 8.59."]}, "run_times": {"this_property": ["r²SCAN single point with band energies, 3 runs (4 atoms, 770 k-points): from 13 s (bands at 224 k-points) to 22 s (bands at 320 k-points) on 4 vCPUs (AMD EPYC), summing to 53 s.", "BoltzTraP2, band interpolation and Boltzmann transport, 2 runs (4 atoms, 6 bands): 9 s (564 irreducible k-points) and 10 s (224 irreducible k-points) on 4 vCPUs (Intel Xeon).", "Together these used 4.8 vCPU-minutes."]}}